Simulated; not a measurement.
{"formula": "Y2RhSn4", "space_group": "Amm2", "property": "relaxed structure and formation energy", "method": {"name": "r²SCAN", "program": "dft", "known_error": "On alloys and other crystals with few anions or none in our tests, it missed measured formation enthalpies by 0.05 eV per atom and volumes by 1.5% on average. Its competing phases and elements may have used any of our builds. Put on one zero, their energies agreed within 0.13 meV per atom in nine of ten, but about one magnetic run in fifty ended in another state."}, "notes": ["A learned potential took the relaxation's first steps, and DFT finished it. No distortion of lower symmetry was looked for, except any that an order of spins or orbitals brings, so the crystal may be unstable against one.", "The values with spin–orbit coupling rest on a further run, with no atom moved. All the others leave it out.", "The hull is built from a list of measured and predicted phases of these elements, in the same method. Most of those were relaxed by a learned potential and then loosely by DFT, which in a few left the potential's cell as it was.", "In our tests the cohesive energies of 22 transition metals missed by 0.4 eV per atom on average, and a compound carries its elements' errors in proportion.", "The states at the Fermi level are averaged over about 0.1 eV.", "A label such as Y1 counts that element's sites, in the structure's order.", "The formation energy is relative to hcp Y (ferromagnetic in r²SCAN, unlike the real metal; the moments lower that metal by about 40 meV per Y atom), fcc Rh and grey Sn.", "Our list of phases has no other structure of this formula, so none was compared.", "r²SCAN puts grey tin, the reference for Sn, about 0.1 eV per atom too far below white tin, the metal (against the real difference in Mehl et al., arXiv:2010.07168). So a metal's formation energy can be about 0.1 eV too high for each Sn atom, as our fit to measured intermetallics also finds, with a wide scatter. That changes its energy above the hull only where elemental Sn is a competing phase."], "structure": {"cell": {"a": 4.458, "b": 4.471, "c": 17.355}, "sites": [["Y", "2a", 0, 0, 0], ["Y", "2b", 0.5, 0, 0.2128], ["Rh", "2a", 0, 0, 0.7924], ["Sn", "2a", 0, 0, 0.3681], ["Sn", "2a", 0, 0, 0.6466], ["Sn", "2b", 0.5, 0, 0.5376], ["Sn", "2b", 0.5, 0, 0.8678]], "relaxed_in": "r²SCAN", "before_relaxation": {"source": "a guess, made by putting other elements into a structure that a learned potential had relaxed, and scaling its cell", "space_group": "Amm2", "cell": {"a": 4.436, "b": 4.525, "c": 17.098}, "sites": [["Y", "2a", 0, 0, 0], ["Y", "2b", 0.5, 0, 0.2084], ["Rh", "2a", 0, 0, 0.7933], ["Sn", "2a", 0, 0, 0.3654], ["Sn", "2a", 0, 0, 0.6465], ["Sn", "2b", 0.5, 0, 0.5366], ["Sn", "2b", 0.5, 0, 0.8661]]}}, "values": {"formation_energy_eV_per_atom": -0.651, "energy_above_hull_meV_per_atom": 64, "cohesive_energy_eV_per_atom": 4.47, "band_gap_eV": 0.0, "states_at_fermi_level_per_eV_per_atom": 0.47, "unenhanced_sommerfeld_coefficient_mJ_per_K2_per_mol_of_atoms": 1.1, "density_g_per_cm3": 7.25, "volume_Å3_per_atom": 24.71, "magnetic_order": "none", "formation_energy_with_spin_orbit_eV_per_atom": -0.65, "band_gap_with_spin_orbit_eV": 0.0, "states_at_fermi_level_with_spin_orbit_per_eV_per_atom": 0.46, "dimensions_of_bonding": 3, "is_polar": true, "nearest_neighbours_Å": {"Rh–Sn": 2.53, "Sn–Sn": 2.92, "Y–Sn": 3.2}, "neighbours": {"Y1": "10 Sn (4 at 3.20, 4 at 3.22 and 2 at 3.39 Å)", "Y2": "10 Sn (4 at 3.36, 4 at 3.50 and 2 at 3.77 Å) and 4 Rh at 3.45 Å", "Rh": "5 Sn (1 at 2.53, 2 at 2.58 and 2 at 2.59 Å) and 4 Y at 3.45 Å", "Sn1 and Sn4": "2 Rh at 2.58 to 2.59 Å (119° apart), 4 Sn at 3.16 Å and 4 Y at 3.20 to 3.50 Å", "Sn2": "1 Rh at 2.53 Å, 2 Sn at 2.92 Å and 6 Y (4 at 3.36 and 2 at 3.39 Å)", "Sn3": "2 Sn at 2.92 Å (99° apart) and 6 Y (4 at 3.22 and 2 at 3.77 Å) [4 more Sn at 3.69 to 3.70 Å]"}, "lowest_mixture_of_other_formulas": [{"formula": "Y2Rh3Sn5", "space_group": "Cmc2_1", "share_of_atoms": 0.476, "formation_energy_eV_per_atom": -0.755, "structure_is_from": "the Materials Project"}, {"formula": "YSn2", "space_group": "Cmcm", "share_of_atoms": 0.429, "formation_energy_eV_per_atom": -0.639, "structure_is_from": "the Materials Project"}, {"formula": "YSn", "space_group": "Cmcm", "share_of_atoms": 0.095, "formation_energy_eV_per_atom": -0.853, "structure_is_by_analogy": true}], "energy_above_that_mixture_meV_per_atom": 64}, "notes_on_the_results": {"notes": ["No lower state came from starting with parallel or opposed spins."]}, "run_times": {"relaxation_and_ground_state": ["The learned potential PET-MAD, first guess at the structure, which DFT may not use (7 atoms): 10 s on 4 vCPUs (AMD EPYC).", "r²SCAN single point, 8 runs (7 atoms): from 8 s (196 k-points, light settings) to 25 s (512 k-points) on 4 vCPUs (AMD EPYC), summing to 2.1 min.", "r²SCAN single point, 4 runs (14 atoms, spin-polarised, light settings): from 14 s (98 k-points) to 22 s (120 k-points) on 16 vCPUs (AMD EPYC), summing to 72 s.", "r²SCAN relaxation, 2 runs (7 atoms): 11 s (280 k-points, 5 steps) and 12 s (512 k-points, 4 steps) on 16 vCPUs (AMD EPYC).", "r²SCAN single point with band energies (7 atoms, 280 k-points, bands at 238 k-points): 10 s on 16 vCPUs (AMD EPYC).", "r²SCAN single point with density of states (7 atoms, 100 k-points, 800-point k-mesh for the density of states): 16 s on 4 vCPUs (AMD EPYC).", "r²SCAN+SOC single point with density of states (7 atoms, 100 k-points, 800-point k-mesh for the density of states): 25 s on 16 vCPUs (AMD EPYC).", "Together these used 45 vCPU-minutes."]}}